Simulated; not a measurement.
{"formula": "As2SeS2", "space_group": "P2_1/c", "property": "surface energy and band edges", "of": {"face": "(1 1 0)", "termination": "half a plane of S, with As at 0.48 Å, half a plane of S at 0.92 Å, As at 1.08 Å, S at 1.49 Å, As at 1.63 Å, half a plane of S at 1.84 Å and Se at 1.95 Å beneath it as cut"}, "method": {"name": "r²SCAN+rVV10 on a slab, with HSE06 for the band edges that are marked so", "program": "dft", "known_error": "In our tests on ten faces, ionisation energies were on average 0.4 eV off in HSE06 and 0.8 in r²SCAN, and up to 1.1 and 1.7 too low (MgO), and seven faces' affinities 0.3 and 0.4 eV off on average, and up to 0.9 and 1.2; the surface energy is untested."}, "notes": ["Layers, chains or molecules can stay where the learned potential left them, with forces under the limit, so the outer atoms' moves are unsure.", "The cut isn't flat, but goes round some atoms.", "The cut breaks 1.6 As–Se (2.45 Å) bonds per nm², for the two new faces together.", "The slab is bare and stoichiometric. A learned potential (PET-OMat) chose its cut and starting positions, from which r²SCAN+rVV10 relaxed it, with its middle held. A reconstruction may have been missed.", "The remaining notes are on the crystal's structure and ground state.", "The gap in r²SCAN+rVV10 is typically 20 to 30% too narrow, by our tests."], "caution": "The crystal's structure or ground state is in some doubt; see the notes after the results.", "values": {"surface_energy_J_per_m2": 0.34, "ionisation_energy_eV": 5.72, "electron_affinity_eV": 4.49, "ionisation_energy_hse06_eV": 6.02, "electron_affinity_hse06_eV": 4.23, "gap_at_face_eV": 1.23, "tensile_surface_stress_averaged_over_directions_N_per_m": 0.3, "outer_atoms_move_out_from_slab_middle_A": {"S": -0.07}}, "structure": {"cell": {"a": 4.483, "b": 9.458, "c": 11.921, "beta": 107.48}, "sites": [["As", "4e", 0.053, 0.1288, 0.2785], ["As", "4e", 0.2881, 0.673, 0.9833], ["Se", "4e", 0.1802, 0.0825, 0.6633], ["S", "4e", 0.0602, 0.7044, 0.5987], ["S", "4e", 0.3688, 0.6313, 0.3831]], "relaxed_in": "r²SCAN+rVV10", "starting_structure": "a calculated one from the Alexandria database", "slab": {"atoms": 100, "thickness_A": 19.5, "surface_cell": {"a": 10.47, "b": 11.92, "gamma": 82.6}}}, "ground_state": {"method": "r²SCAN+rVV10", "program": "dft", "energy_above_hull_meV_per_atom": 20, "magnetic_order": "none"}, "notes_on_the_results": {"notes": ["Another cut of this face gives 0.27 J/m².", "The remaining notes are on the crystal's structure and ground state.", "The crystal lies 20 meV per atom above another structure of this formula, one from our own calculations in space group P2_1/c too but with its atoms arranged differently."]}, "run_times": {"this_property": ["The learned potential PET-OMat, first guess at the structure, which DFT may not use (20 atoms): 10 s on 4 vCPUs (Intel Xeon).", "The learned potential PET-OMat, screening and relaxations of candidate slabs, 3 runs (at most 128 atoms): from 2.6 min (1 face) to 5.4 min (14 faces) on 16 vCPUs, summing to 11 min.", "r²SCAN+rVV10 relaxation in a fixed cell, 10 runs (4 k-points, cell with vacuum): from 52 s (60 atoms, 6 steps) to 8.1 min (100 atoms, 11 steps) on 16 vCPUs, summing to 34 min.", "r²SCAN+rVV10 single point, 3 runs: from 16 s (20 atoms, 28 k-points) to 66 s (60 atoms, 6 k-points, cell with vacuum) on 4 vCPUs, summing to 1.7 min.", "r²SCAN+rVV10 single point, 15 runs: from 9 s (20 atoms, 42 k-points) to 1.8 min (100 atoms, 6 k-points, cell with vacuum) on 16 vCPUs (AMD EPYC), summing to 12 min.", "r²SCAN+rVV10 single point with band energies, 6 runs: from 9 s (20 atoms, 45 k-points, bands at 1 k-point) to 3.7 min (100 atoms, 6 k-points, bands at 12 k-points, cell with vacuum) on 16 vCPUs (AMD EPYC), summing to 13 min.", "r²SCAN+rVV10 single point with band energies (20 atoms, 20 k-points, bands at 1 k-point): 15 s on 4 vCPUs (AMD EPYC).", "HSE06 single point with band energies (20 atoms, 45 k-points, bands at 2 k-points): 35 s on 32 vCPUs (AMD EPYC).", "HSE06 single point, 5 runs (60 atoms, cell with vacuum): from 42 min (2 k-points) to 4.0 h (4 k-points) on 32 vCPUs (AMD EPYC), summing to 10 h.", "Together these used 347 vCPU-hours.", "These runs were for 5 cuts of its faces together."]}}